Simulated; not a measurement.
{"material": "amorphous SiO₂/largely crystalline HfO₂ with an oxide layer of Dy, at 10.9×10¹⁴ cations/cm²", "family": "thinner and thicker dipole layers between amorphous silica and largely crystalline hafnia", "design": {"dopant": "Dy", "codopant": null, "share": 50, "cations": 12}, "added_cations_1e14_per_cm2": {"Dy": 10.88}, "method": "Learned potentials made this structure. NEP89 quenched the two films, and PET-MAD relaxed them, and then, with every mass set to 25 u, melted the middle of the stack at 5000 K, held it at 3200 K for 4.5 ps, cooled it to 1400 K in 9 ps and then to 100 K, and relaxed it. r²SCAN in our DFT code at 500 eV (PAW, Γ point, dipole correction) then relaxed it for up to 12 steps, towards 0.12 eV/Å. Atoms tagged 0 stayed where the potentials put them, and those tagged 2 moved as one body. The undoped stacks' and crystalline oxides' values were calculated beforehand in our DFT code, with the same PAW files. A threshold shift is the vacuum step of a blank, which is the same stack with a layer of HfO₂, less this stack's. The learned potential is poor for open 4f shells, so it melted Y in place of Dy, and only the DFT relaxation tells the two apart. There Dy is trivalent, with its 4f electrons held in the core, so their levels are left out of the gap. The blank's layer has as many cations as this one. What HSE06 adds to the blank is taken from a blank with eight. No cell was tested for whether bonds still join the silica to the hafnia.", "check_against_measurements": "At this dose the method failed its check. With La, Al and Y, mean shifts from the blank were 0.37 V off, where predicting no shift gives 0.29, though the three came out in the measured order. From the stack with no layer, which wasn't the check's zero, they were 0.20 V off. The measured values were interpolated or scaled from other doses, and the other elements and quantities are unchecked at this one. Measured with Dy alone, in other stacks: about −0.25 V from a 1 nm cap, of which an unknown share reached the interface (Van Elshocht et al., Journal of Vacuum Science and Technology B 27, 209, 2009).", "limits": "There is no silicon channel, gate metal or fixed charge, and the layer was put at the interface by hand. The potentials have no explicit long-range electrostatics. PET-MAD's energies favour large dipoles more than r²SCAN's do, so it probably exaggerates differences between layers. The slab's free faces can set its gap. The melt's height is fixed by an assumed volume for each oxide, which the added thickness mostly repeats.", "note": "This is one small glass. Its step scatters from glass to glass by 0.6 to 1.2 V, depending on the layer, so only the mean of many is a prediction. A state's shares are as our DFT code divides it among the atoms, and another division would give other shares.", "caution": "Some of these results are doubtful; see the notes after them.", "zero_of_the_shifts": "The blank only adds HfO₂ to HfO₂, which should shift nothing, yet its vacuum step lies 0.41 ± 0.05 V from that of the stack with no layer, for an unknown cause. So the zero of these shifts is unsure by about that much, and those from the blank were mostly more negative than the measured ones.", "threshold_shift_of_all_cells_V": {"mean": -0.648, "standard_error": 0.07, "cells": 127, "mean_from_the_stack_with_no_layer": -0.243}, "r2SCAN": {"vacuum_step_hafnia_less_silica_eV": -2.521, "slab_gap_eV": 3.368, "highest_filled_state_shares": {"Si": 0.02, "O": 0.94, "Hf": 0.0, "Dy": 0.05}, "lowest_empty_state_shares": {"Si": 0.0, "O": 0.39, "Hf": 0.61, "Dy": 0.01}, "threshold_shift_V": -0.04, "largest_force_left_eV_per_angstrom": 0.078, "dopants": {"Dy": {"effective_coordination_number": 5.18, "oxygen_bond_angstrom": 2.258, "share_of_its_oxygens_on_Si": 0.59, "share_of_its_oxygens_on_Hf": 0.35}}, "Si_O_Si_bridges": 38, "oxygens_on_one_Si": 20, "O_O_bonds": 0}, "structure_from_the_learned_potentials": {"cell_angstrom": [10.5, 10.5, 31.0], "elements": "Si O O O O O Si Si Si O O Si O O O O Si O Si O O Si Si O O O Si O O Si O O Si Si O Si O Si O O Si Si Si O O O O O Si O O O O O O O O O Si O O O Si O Si O Si O O O Si O Hf Hf Hf O O O O O O O O O O O O Hf Hf Hf O O Hf Hf Hf O Hf Hf O Hf Hf O O O O O Hf O O O Hf Hf O Hf O O O Hf O Hf O O O O O O O O Hf O O O O O O Hf Hf Hf O Hf O O O O O Dy O Dy O O O Dy Dy Dy O Dy O O O Dy O O Dy O O O O O Dy O Dy O Dy Dy", "tags": "111000101110100101011000000101000111100011001001010100101011011010010101222211222112211111121122212121211122111121112212211112222212212122211122111111111111111111111111111111", "positions_angstrom": [[8.514, 4.139, 11.012], [9.243, 5.117, 9.96], [7.329, 9.467, 10.505], [1.648, 9.165, 5.793], [3.771, 7.743, 5.415], [7.476, 1.032, 6.056], [4.303, 4.18, 12.656], [8.667, 5.42, 8.469], [0.246, 5.913, 13.312], [0.479, 0.933, 12.99], [7.174, 3.797, 10.188], [5.131, 8.196, 6.202], [9.123, 9.446, 17.241], [7.151, 5.95, 8.349], [3.136, 3.356, 7.358], [5.01, 9.853, 10.571], [9.757, 3.975, 6.447], [8.125, 4.858, 12.379], [4.71, 3.02, 7.331], [5.074, 3.164, 11.6], [1.791, 4.374, 9.506], [0.182, 9.459, 6.409], [2.316, 7.725, 6.112], [6.136, 0.165, 8.078], [9.752, 8.157, 6.072], [8.655, 4.036, 7.636], [6.038, 0.501, 6.519], [6.998, 1.65, 14.532], [9.465, 2.635, 5.642], [1.724, 4.347, 11.118], [4.958, 1.707, 6.393], [1.26, 6.576, 5.692], [10.224, 6.617, 6.257], [5.877, 0.479, 14.376], [4.169, 4.551, 19.632], [5.914, 2.807, 10.273], [8.208, 7.246, 15.814], [5.891, 5.716, 7.361], [1.317, 1.88, 8.66], [0.708, 3.971, 7.164], [6.269, 10.459, 9.671], [10.448, 2.647, 16.583], [0.189, 0.71, 8.819], [9.818, 6.382, 7.828], [9.708, 7.168, 13.238], [0.458, 9.828, 7.985], [9.933, 0.17, 5.693], [6.617, 1.374, 10.364], [9.016, 1.282, 6.41], [1.437, 2.783, 11.516], [6.062, 6.858, 6.186], [10.482, 0.65, 10.418], [9.345, 1.273, 8.03], [4.539, 5.926, 8.252], [3.548, 7.46, 10.081], [2.402, 7.455, 7.722], [1.587, 6.518, 14.079], [9.585, 5.311, 5.519], [0.173, 1.732, 11.633], [3.148, 4.909, 11.657], [4.741, 8.423, 7.773], [6.177, 10.291, 12.95], [9.305, 7.89, 16.795], [5.104, 2.772, 8.875], [6.136, 9.296, 11.675], [5.697, 9.625, 5.696], [1.774, 3.389, 8.229], [0.635, 5.308, 11.829], [5.662, 4.224, 6.761], [7.501, 2.972, 17.103], [3.788, 7.325, 8.528], [5.995, 7.829, 12.29], [4.373, 4.525, 25.145], [7.873, 9.778, 25.163], [6.123, 1.861, 24.048], [7.873, 0.746, 23.771], [2.628, 7.331, 21.846], [6.224, 10.082, 15.725], [6.125, 8.483, 25.532], [4.374, 3.272, 23.56], [7.877, 8.527, 23.578], [6.265, 0.871, 18.223], [2.605, 0.642, 18.201], [6.121, 5.672, 25.578], [6.12, 0.426, 25.584], [2.383, 5.46, 17.861], [6.076, 2.1, 21.953], [2.62, 6.028, 19.902], [4.38, 8.626, 21.423], [6.106, 6.048, 19.954], [4.388, 7.221, 19.869], [4.373, 0.745, 23.763], [9.648, 6.242, 20.062], [0.873, 3.667, 21.468], [4.372, 9.779, 25.16], [0.873, 0.746, 23.764], [0.873, 4.526, 25.15], [7.935, 3.668, 21.456], [4.375, 8.524, 23.576], [6.016, 3.097, 18.316], [7.872, 4.525, 25.148], [6.051, 9.806, 21.811], [2.623, 0.429, 25.581], [7.645, 7.422, 19.886], [2.685, 9.844, 21.736], [1.276, 2.41, 19.862], [2.625, 7.115, 24.057], [9.62, 3.233, 25.523], [9.631, 2.26, 21.797], [4.446, 2.098, 19.911], [4.332, 3.473, 21.448], [1.064, 8.641, 21.407], [9.626, 8.485, 25.534], [7.692, 8.624, 21.472], [9.633, 4.853, 21.769], [8.082, 10.274, 20.386], [7.874, 6.0, 23.765], [9.622, 1.864, 24.052], [8.118, 4.946, 19.793], [9.624, 7.116, 24.058], [2.625, 5.674, 25.578], [0.748, 10.222, 20.097], [10.145, 1.447, 17.706], [0.756, 5.001, 19.887], [2.696, 2.108, 21.927], [2.624, 3.233, 25.516], [0.868, 3.273, 23.566], [9.624, 0.428, 25.585], [2.623, 1.862, 24.046], [7.872, 3.273, 23.563], [1.073, 7.514, 19.761], [9.623, 5.673, 25.578], [0.875, 5.998, 23.764], [2.637, 4.703, 21.585], [0.873, 8.524, 23.576], [6.164, 0.74, 20.368], [0.873, 9.78, 25.159], [6.124, 7.116, 24.056], [6.122, 3.231, 25.517], [2.681, 0.764, 20.284], [6.093, 4.642, 21.426], [6.074, 7.304, 21.907], [4.374, 5.998, 23.759], [2.623, 8.486, 25.53], [9.328, 2.773, 11.606], [7.905, 0.84, 16.534], [1.688, 10.33, 15.513], [9.633, 1.234, 19.872], [4.47, 2.626, 17.163], [7.402, 4.824, 14.957], [9.481, 6.732, 17.979], [2.671, 3.272, 18.168], [1.031, 5.681, 16.167], [8.03, 5.168, 16.955], [9.645, 7.705, 21.703], [2.281, 1.671, 14.28], [4.323, 0.844, 14.71], [10.082, 4.145, 17.084], [6.172, 5.159, 18.13], [0.969, 8.825, 13.952], [2.701, 8.817, 12.947], [0.372, 7.911, 16.207], [4.468, 0.451, 16.986], [3.462, 3.357, 13.724], [1.554, 2.799, 16.231], [10.294, 4.726, 14.342], [4.43, 10.06, 19.92], [7.512, 2.399, 19.882], [7.38, 6.499, 13.635], [5.138, 5.48, 13.107], [0.885, 9.981, 17.406], [9.598, 2.035, 15.365], [8.412, 3.271, 13.975], [3.765, 7.184, 12.144]]}, "structure_after_r2SCAN": {"cell_angstrom": [10.5, 10.5, 31.0], "elements": "Si O O O O O Si Si Si O O Si O O O O Si O Si O O Si Si O O O Si O O Si O O Si Si O Si O Si O O Si Si Si O O O O O Si O O O O O O O O O Si O O O Si O Si O Si O O O Si O Hf Hf Hf O O O O O O O O O O O O Hf Hf Hf O O Hf Hf Hf O Hf Hf O Hf Hf O O O O O Hf O O O Hf Hf O Hf O O O Hf O Hf O O O O O O O O Hf O O O O O O Hf Hf Hf O Hf O O O O O Dy O Dy O O O Dy Dy Dy O Dy O O O Dy O O Dy O O O O O Dy O Dy O Dy Dy", "tags": "111000101110100101011000000101000111100011001001010100101011011010010101222211222112211111121122212121211122111121112212211112222212212122211122111111111111111111111111111111", "positions_angstrom": [[8.509, 4.103, 10.974], [9.245, 5.106, 9.956], [7.258, 9.369, 10.437], [1.648, 9.165, 5.793], [3.771, 7.743, 5.415], [7.476, 1.032, 6.056], [4.295, 4.081, 12.665], [8.667, 5.42, 8.469], [0.123, 5.826, 13.288], [0.386, 0.806, 12.964], [7.198, 3.74, 10.127], [5.131, 8.196, 6.202], [8.968, 9.322, 17.189], [7.151, 5.95, 8.349], [3.136, 3.356, 7.358], [4.951, 9.842, 10.524], [9.757, 3.975, 6.447], [8.065, 4.8, 12.333], [4.71, 3.02, 7.331], [5.12, 3.127, 11.599], [1.765, 4.32, 9.545], [0.182, 9.459, 6.409], [2.316, 7.725, 6.112], [6.136, 0.165, 8.078], [9.752, 8.157, 6.072], [8.655, 4.036, 7.636], [6.038, 0.501, 6.519], [6.849, 1.531, 14.456], [9.465, 2.635, 5.642], [1.687, 4.246, 11.15], [4.958, 1.707, 6.393], [1.26, 6.576, 5.692], [10.224, 6.617, 6.257], [5.786, 0.312, 14.284], [4.021, 4.359, 19.462], [5.932, 2.767, 10.252], [8.061, 7.139, 15.732], [5.891, 5.716, 7.361], [1.317, 1.88, 8.66], [0.708, 3.971, 7.164], [6.237, 10.43, 9.656], [10.328, 2.51, 16.429], [0.189, 0.71, 8.819], [9.818, 6.382, 7.828], [9.605, 7.088, 13.168], [0.458, 9.828, 7.985], [9.933, 0.17, 5.693], [6.614, 1.326, 10.371], [9.016, 1.282, 6.41], [1.412, 2.682, 11.571], [6.062, 6.858, 6.186], [10.45, 0.61, 10.403], [9.345, 1.273, 8.03], [4.539, 5.926, 8.252], [3.539, 7.438, 10.084], [2.402, 7.455, 7.722], [1.456, 6.43, 14.063], [9.585, 5.311, 5.519], [0.116, 1.658, 11.636], [3.11, 4.796, 11.694], [4.741, 8.423, 7.773], [6.15, 10.135, 12.878], [9.164, 7.783, 16.7], [5.104, 2.772, 8.875], [6.053, 9.173, 11.58], [5.697, 9.625, 5.696], [1.774, 3.389, 8.229], [0.576, 5.19, 11.841], [5.662, 4.224, 6.761], [7.372, 2.835, 16.978], [3.788, 7.325, 8.528], [5.881, 7.704, 12.179], [4.254, 4.383, 24.975], [7.754, 9.636, 24.993], [6.003, 1.719, 23.878], [7.754, 0.604, 23.6], [2.509, 7.18, 21.689], [6.152, 9.914, 15.622], [6.005, 8.341, 25.362], [4.255, 3.13, 23.39], [7.757, 8.385, 23.407], [6.149, 0.715, 18.081], [2.484, 0.496, 18.064], [6.001, 5.531, 25.407], [6.0, 0.285, 25.414], [2.265, 5.322, 17.726], [5.962, 1.944, 21.789], [2.504, 5.855, 19.742], [4.258, 8.467, 21.245], [5.997, 5.899, 19.789], [4.266, 7.049, 19.707], [4.254, 0.603, 23.593], [9.54, 6.08, 19.918], [0.756, 3.508, 21.298], [4.253, 9.638, 24.99], [0.753, 0.604, 23.593], [0.753, 4.385, 24.98], [7.811, 3.512, 21.28], [4.256, 8.383, 23.406], [5.87, 2.938, 18.162], [7.752, 4.383, 24.978], [5.928, 9.64, 21.638], [2.504, 0.287, 25.411], [7.532, 7.274, 19.705], [2.575, 9.684, 21.562], [1.167, 2.258, 19.696], [2.505, 6.973, 23.887], [9.5, 3.091, 25.353], [9.519, 2.106, 21.624], [4.338, 1.923, 19.766], [4.206, 3.313, 21.278], [0.946, 8.488, 21.241], [9.507, 8.344, 25.363], [7.576, 8.465, 21.299], [9.507, 4.7, 21.605], [7.98, 10.125, 20.261], [7.754, 5.859, 23.595], [9.503, 1.722, 23.882], [7.998, 4.795, 19.623], [9.505, 6.974, 23.888], [2.505, 5.532, 25.408], [0.615, 10.079, 19.963], [10.044, 1.302, 17.547], [0.636, 4.838, 19.734], [2.571, 1.953, 21.765], [2.505, 3.092, 25.345], [0.749, 3.131, 23.396], [9.505, 0.287, 25.414], [2.504, 1.72, 23.876], [7.753, 3.132, 23.393], [0.957, 7.359, 19.606], [9.503, 5.532, 25.408], [0.755, 5.856, 23.594], [2.517, 4.545, 21.434], [0.754, 8.382, 23.406], [6.051, 0.579, 20.209], [0.754, 9.638, 24.989], [6.004, 6.974, 23.886], [6.002, 3.089, 25.347], [2.559, 0.611, 20.123], [5.966, 4.48, 21.244], [5.961, 7.145, 21.736], [4.255, 5.856, 23.589], [2.504, 8.344, 25.36], [9.305, 2.728, 11.587], [7.788, 0.709, 16.418], [1.587, 10.206, 15.402], [9.505, 1.079, 19.694], [4.336, 2.431, 17.025], [7.262, 4.709, 14.871], [9.418, 6.564, 17.822], [2.52, 3.108, 17.981], [0.832, 5.631, 16.121], [7.912, 5.021, 16.851], [9.525, 7.538, 21.551], [2.231, 1.523, 14.165], [4.224, 0.628, 14.619], [9.97, 3.987, 16.985], [6.03, 5.006, 17.985], [0.86, 8.745, 13.836], [2.642, 8.722, 12.925], [0.223, 7.851, 16.104], [4.354, 0.242, 16.869], [3.492, 3.195, 13.706], [1.427, 2.63, 16.061], [10.128, 4.662, 14.322], [4.315, 9.886, 19.738], [7.402, 2.242, 19.721], [7.267, 6.412, 13.572], [5.087, 5.401, 13.126], [0.754, 9.855, 17.271], [9.438, 1.917, 15.235], [8.245, 3.158, 13.882], [3.691, 7.073, 12.129]]}, "notes_on_the_results": {"known_limit": "Where our DFT code holds a lanthanide's 4f shell in the core, it uses pslibrary's PAW files with an added f projector. That projector was set by agreement with VASP, so a repeat in VASP isn't wholly independent. "}, "run_times": ["melt and quench of 2 cells with the learned potential PET-MAD, 64 runs (174 atoms): 2,479 to 5,408 s each on 4 vCPUs (AMD EPYC, Intel Xeon).", "r²SCAN relaxation in our DFT code, 127 runs (174 atoms): 151 to 1,354 s each on 16 vCPUs (AMD EPYC, Intel Xeon).", "HSE06 single point in our DFT code, 4 runs (174 atoms): 646 to 1,273 s each on 16 vCPUs (AMD EPYC, Intel Xeon)."]}